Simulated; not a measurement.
{"formula": "CaTaNbO6", "space_group": "P-31c", "property": "Seebeck coefficient against doping and temperature", "of": {"carriers": "holes"}, "method": {"name": "Boltzmann equation at a constant relaxation time, on HSE06's bands with spin–orbit coupling, as our own script fitted them to its levels and r²SCAN's", "program": "The DFT code and BoltzTraP2 26.3.1", "known_error": "In our only tests with gaps over 1 eV in r²SCAN, on three oxides and TiCoSb, whose gaps reach 2.2 eV, it fell short of all 14 measured coefficients, typically by a third. Our checks add no k-points between the lines that a note describes, so a value can occasionally be off by several times what they show, above all where many bands cross near an edge, as in a supercell."}, "notes": ["Each mass is that of one parabolic band with as many holes and the same conductivity or Seebeck coefficient.", "The values without an axis are for grains of all orientations side by side.", "While one sign of carrier conducts, the coefficient depends on how the relaxation time changes with energy, and not on its length. The second set of values has scattering in proportion to the density of states, which in doped crystals missed measurements by more, nearly always falling short, and sometimes had the wrong sign.", "Doping only moves the Fermi level in the static crystal's bands, which is crude at 10²¹ per cm³. Phonon drag and polarons are left out, and whether the crystal can be so doped or so heated isn't calculated.", "The remaining notes are on the crystal's structure and ground state.", "In a wide-gap oxide of Ti, V, Nb, Ta, Mo or W, the gap in r²SCAN is typically 0 to 15% below the measured edge of absorption, by our tests."], "caution": "Some of these results are doubtful; see the notes after them.", "values": {"net_doping_per_cm3": [1e+18, 1e+19, 1e+20, 1e+21], "seebeck_coefficient_microvolt_per_K": {"300 K": [762, 564, 366, 174], "600 K": [835, 636, 438, 242], "900 K": [872, 674, 476, 278]}, "seebeck_coefficient_with_scattering_by_density_of_states_microvolt_per_K": {"300 K": [723, 524, 326, 130], "600 K": [800, 602, 404, 209], "900 K": [846, 648, 450, 254]}, "seebeck_coefficient_by_axis_microvolt_per_K": {"a": {"300 K": [761, 562, 364, 170], "600 K": [832, 634, 436, 240], "900 K": [876, 678, 480, 283]}, "c": {"300 K": [765, 567, 369, 180], "600 K": [838, 640, 442, 245], "900 K": [866, 668, 469, 270]}}, "conductivity_over_relaxation_time_1e18_per_ohm_m_s": {"300 K": [0.008, 0.08, 0.8, 7.5], "600 K": [0.0059, 0.059, 0.59, 5.6], "900 K": [0.0047, 0.047, 0.47, 4.5]}, "conductivity_over_relaxation_time_by_axis_1e18_per_ohm_m_s": {"a": {"300 K": [0.0076, 0.076, 0.76, 7.2], "600 K": [0.0055, 0.055, 0.55, 5.2], "900 K": [0.0044, 0.044, 0.44, 4.2]}, "c": {"300 K": [0.0089, 0.089, 0.88, 8.3], "600 K": [0.0068, 0.068, 0.68, 6.5], "900 K": [0.0054, 0.054, 0.54, 5.2]}}, "fermi_level_below_the_valence_band_top_eV": {"300 K": [-0.17, -0.11, -0.05, 0.02], "600 K": [-0.4, -0.28, -0.16, -0.03], "900 K": [-0.64, -0.47, -0.29, -0.1]}, "conductivity_mass_in_electron_masses": {"300 K": [3.5, 3.5, 3.5, 3.7], "600 K": [4.7, 4.7, 4.8, 5.0], "900 K": [6.0, 6.0, 6.0, 6.2]}, "seebeck_mass_in_electron_masses": {"300 K": [8.0, 8.0, 8.0, 7.6], "600 K": [7.0, 7.0, 7.0, 6.8], "900 K": [6.3, 6.3, 6.3, 6.1]}, "highest_power_factor_over_relaxation_time_1e10_W_per_m_K2_s": {"300 K": 23, "600 K": 33, "900 K": 35}, "doping_at_that_power_factor_per_cm3": {"300 K": 1e+21, "600 K": 1e+21, "900 K": 1e+21}, "seebeck_coefficient_at_that_power_factor_microvolt_per_K": {"300 K": 174, "600 K": 242, "900 K": 278}, "gap_of_these_bands_eV": 5.4}, "structure": {"cell": {"a": 5.276, "c": 9.912}, "sites": [["Ca", "2b", 0, 0, 0], ["Ta", "2c", "1/3", "2/3", 0.25], ["Nb", "2d", "2/3", "1/3", 0.25], ["O", "12i", 0.0004, 0.3699, 0.1415]], "relaxed_in": "r²SCAN", "starting_structure": "a calculated one from the Alexandria database"}, "ground_state": {"method": "r²SCAN", "program": "dft", "energy_above_hull_meV_per_atom": 47, "magnetic_order": "none"}, "notes_on_the_results": {"notes": ["The bands are r²SCAN's, corrected by a fit to HSE06's own levels at 38 k-points. Near the edges the fit misses a point that is left out of it by about 3 meV, on average.", "The bands have a gap of 5.40 eV, against a gap of 4.31 eV in r²SCAN with spin–orbit coupling.", "Within 0.3 eV of their top, the valence bands have maxima at M (3 valleys), at Γ (one valley, 0.05 eV lower), at L (3 valleys, 0.08 eV lower), at Γ (one valley, 0.08 eV lower) and further off at other points. Valleys with a barrier of under 15 meV between them count as one. Where two bands cross, the interpolation can make the crossing look like a valley.", "The sums count the calculated bands' states within 1.2 eV of the band edges, with BoltzTraP2's limit on the Fermi function's argument (fd._FD_XMAX) set to 60. For the second set, our script finds the mean squared velocity at each energy in bins of 0.005 meV, on up to eight randomly shifted k-meshes.", "BoltzTraP2 interpolated the bands from 271 k-points that symmetry leaves distinct, and misses further points near the edges by about 3 meV. The crystal's lattice planes lie up to 9.9 Å apart, so each k-point near a band edge was put on a line of 16 across the zone, at right angles to those planes. As a check, the sums were repeated with lines of half as many, and with a Fourier series that is smoother from one line to the next, each time with other random shifts. That changes the given tables of Seebeck coefficients and conductivities by 4% or less, with a coefficient's size taken as at least 86 μV/K and at most 500.", "The highest power factor is sought among the dopings of 10¹⁷ to 10²¹ per cm³ that give the coefficient the carriers' own sign, and leave the Fermi level within 0.5 eV of the gap. At 300, 600 and 900 K it is still rising at one of those limits."]}, "run_times": {"this_property": ["r²SCAN+SOC single point with band energies, 4 runs (18 atoms, 48 k-points): from 17 s (bands at 8 k-points) to 1.7 min (bands at 55 k-points) on 16 vCPUs (Intel Xeon), summing to 2.9 min.", "Gaussian-process model of a hybrid's correction to the bands, 3 runs: 1 to 2 s each on 4 vCPUs (Intel Xeon), summing to 5 s.", "HSE06+SOC single point with band energies, 4 runs (18 atoms, 32 k-points, light settings): from 2.2 min (bands at 9 k-points) to 3.9 min (bands at 6 k-points) on 32 vCPUs (Intel Xeon), summing to 12 min.", "r²SCAN+SOC single point with band energies, 3 runs (18 atoms, 48 k-points): from 26 s (bands at 66 k-points) to 78 s (bands at 67 k-points) on 16 vCPUs (Intel Xeon), summing to 2.8 min.", "BoltzTraP2, band interpolation and Boltzmann transport, 3 runs (18 atoms, 20 bands): from 27 s (139 irreducible k-points) to 41 s (271 irreducible k-points) on 4 vCPUs (AMD EPYC), summing to 1.8 min.", "BoltzTraP2, band interpolation and search for valleys (18 atoms, 20 bands, 77 irreducible k-points): 3 s on 4 vCPUs (AMD EPYC).", "Together these used 8.0 vCPU-hours."]}}